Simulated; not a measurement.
{"formula": "ZrW5Mo6", "space_group": "Immm", "property": "electric field gradients and quadrupole couplings", "method": {"name": "r²SCAN", "program": "dft", "known_error": "In our tests on 74 crystals, 83 quadrupole couplings of various elements lay typically 10% from the measured ones, and within 25% four times in five, though small ones can be far off."}, "notes": ["The gradients are for atoms at rest. Vzz is the tensor's principal value of largest size. A coupling is the size of eQVzz/h, for the isotope's tabulated quadrupole moment Q (Stone, IAEA, INDC(NDS)-0833, 2021). A site's number counts its element's sites in the structure's order.", "Spin–orbit coupling is left out, which can move the gradients at and beside W. In our tests it moved some heavy elements' by next to nothing, and Bi's in Bi₂Se₃ by over half.", "We haven't compared a gradient at W1, W2 and W3 with measurement, so the known error doesn't cover it."], "caution": "Some of these results are doubtful; see the notes after them.", "structure": {"cell": {"a": 4.5, "b": 6.368, "c": 13.5}, "sites": [["Zr", "2a", 0, 0, 0], ["W", "2d", 0.5, 0, 0.5], ["W", "4i", 0, 0, 0.3338], ["W", "4j", 0.5, 0, 0.1688], ["Mo", "4h", 0, 0.2443, 0.5], ["Mo", "8l", 0, 0.2528, 0.1693]], "relaxed_in": "r²SCAN", "starting_structure": "a calculated one from the Alexandria database"}, "values": {"sites": {"Zr": {"Vzz_1e21_V_per_m2": -1.46, "asymmetry": 0.82, "isotope": "91Zr", "quadrupole_coupling_size_MHz": 6.23, "highest_NQR_line_MHz": 1.7}, "W1": {"Vzz_1e21_V_per_m2": -6.87, "asymmetry": 0.64}, "W2": {"Vzz_1e21_V_per_m2": -1.8, "asymmetry": 0.19}, "W3": {"Vzz_1e21_V_per_m2": 3.7, "asymmetry": 0.53}, "Mo1": {"Vzz_1e21_V_per_m2": 3.36, "asymmetry": 0.55, "Vzz_axis": "along a", "isotope": "95Mo", "quadrupole_coupling_size_MHz": 1.79, "highest_NQR_line_MHz": 0.509}, "Mo2": {"Vzz_1e21_V_per_m2": 2.36, "asymmetry": 0.2, "Vzz_axis": "along its bonds to W and Zr", "isotope": "95Mo", "quadrupole_coupling_size_MHz": 1.25, "highest_NQR_line_MHz": 0.373}}}, "ground_state": {"method": "r²SCAN", "program": "dft", "energy_above_hull_meV_per_atom": 19, "magnetic_order": "none"}, "notes_on_the_results": {"notes": ["At Mo1, a coarser mesh of k-points changes the gradient by 8%.", "By Löwdin's projections, Mo1's d orbitals hold 5.36 electrons, and dxy + dx²−y² − (dxz + dyz)/2 − dz² is −0.06, with z along the axis of Vzz; Mo2's d orbitals hold 5.33 electrons, and dxy + dx²−y² − (dxz + dyz)/2 − dz² is −0.07, with z along the axis of Vzz. These counts move charge from anions to cations, so they compare only between sites with like neighbours, and to about 0.03 electron. A positive imbalance makes Vzz more positive, but uneven p orbitals, which aren't counted, often outweigh it.", "At Zr, W1, W2 and W3, a coarser mesh of k-points may change the gradient by up to a quarter, or by 0.04 × 10²¹ V/m² where it is small.", "Where the asymmetry is near 1, Vzz's sign and axis say little."]}, "run_times": {"this_property": ["r²SCAN single point with electric field gradients, 2 runs (12 atoms): 11 s (480 k-points) and 14 s (960 k-points) on 16 vCPUs (AMD EPYC).", "r²SCAN single point (12 atoms, 480 k-points): 13 s on 16 vCPUs (AMD EPYC).", "Together these used 10 vCPU-minutes."]}}